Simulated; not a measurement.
{"formula": "Zr4FeZn", "space_group": "P4/mcc", "property": "Bader charges", "method": {"name": "r²SCAN, with Bader's analysis of the density", "program": "our DFT code", "known_error": "In our tests on over 100 crystals, our DFT code's and VASP's mean charges of an element differed by 0.01 e in the median, and by about 0.3 e at most, in perchlorates, where our DFT code's match a calculation with all the electrons."}, "notes": ["A Bader charge is not an oxidation state: in a salt it's usually smaller, and in an alloy it also counts how the atoms share the space.", "Our own script averages the atoms' charges, and gives any maximum of the density on a bond between two like atoms of a non-metal or metalloid to those atoms.", "Electrons between the atoms, as in an electride, count as an atom's unless the density has a maximum there.", "The remaining notes are on the crystal's structure and ground state.", "r²SCAN puts the magnetic metals Cr, Fe and Co too low in energy beside many of their compounds, so one that has been made can seem unstable, most of all where that element is among its competing phases.", "r²SCAN can give a metal moments that are too large, or that the real one lacks, and can choose the wrong order."], "values": {"mean_charges_e": {"Zr": 0.71, "Fe": -1.58, "Zn": -1.27}, "mean_basin_volumes_Å3": {"Zr": 19.3, "Fe": 19.8, "Zn": 20.7}}, "structure": {"cell": {"a": 6.673, "c": 5.288}, "sites": [["Zr", "8m", 0.1514, 0.331, 0], ["Fe", "2a", 0, 0, 0.25], ["Zn", "2c", 0.5, 0.5, 0.25]], "relaxed_in": "r²SCAN", "starting_structure": "a calculated one from the Alexandria database"}, "ground_state": {"method": "r²SCAN", "program": "our DFT code", "energy_above_hull_meV_per_atom": 57, "magnetic_order": "antiferromagnetic"}, "run_times": {"this_property": ["Our DFT code, r²SCAN single point with Bader charges (24 atoms, 192 k-points, spin-polarised): 60 s on 16 vCPUs (AMD EPYC)."]}}